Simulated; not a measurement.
{"formula": "C8H4FNO2", "space_group": "P2_1/c", "property": "spin–orbit splittings at the band edges", "method": {"name": "r²SCAN with spin–orbit coupling", "program": "dft", "known_error": "In our tests on 11 semiconductors with no atom heavier than tellurium, r²SCAN's split-off energies were typically 5% under the measured ones (in Carrier and Wei, arXiv:cond-mat/0403409), while its gaps are usually too narrow, and its spin splittings have had only one test against measurement (Sakano et al., arXiv:1205.3005)."}, "notes": ["The bands, and so the gap, were made self-consistent with spin–orbit coupling, with no atom moved.", "The crystal has an inversion, which with time reversal keeps every level twofold, so no band's spins are split.", "Coordinates of k are in the reciprocal axes of the conventional cell."], "caution": "The crystal's structure or ground state is in some doubt; see the notes after the results.", "structure": {"cell": {"a": 3.664, "b": 12.018, "c": 14.712, "beta": 89.02}, "sites": [["C", "4e", 0.009, 0.2164, 0.0677], ["C", "4e", 0.0173, 0.6782, 0.8915], ["C", "4e", 0.1185, 0.1622, 0.6941], ["C", "4e", 0.1679, 0.7252, 0.52], ["C", "4e", 0.1619, 0.1267, 0.1133], ["C", "4e", 0.2767, 0.2502, 0.7401], ["C", "4e", 0.2952, 0.1447, 0.2], ["C", "4e", 0.307, 0.6518, 0.0242], ["H", "4e", 0.1745, 0.0449, 0.0822], ["H", "4e", 0.2783, 0.5233, 0.928], ["H", "4e", 0.3859, 0.2357, 0.807], ["H", "4e", 0.4188, 0.0775, 0.2373], ["O", "4e", 0.2168, 0.6578, 0.5797], ["O", "4e", 0.4913, 0.6114, 0.0843], ["N", "4e", 0.1926, 0.6013, 0.9473], ["F", "4e", 0.0978, 0.0608, 0.7322]], "relaxed_in": "r²SCAN+rVV10", "starting_structure": "a measured one from the Crystallography Open Database"}, "values": {"r²SCAN_gap_without_the_coupling_eV": 2.0, "r²SCAN_gap_with_the_coupling_eV": 2.0, "valence_top_at": "zone-boundary point k = (0.5, 0.5, 0)", "conduction_bottom_at": "Γ", "valence_spin_splitting_meV": 0, "valence_spin_splitting_coefficient_α_eV_Å": 0, "conduction_spin_splitting_meV": 0, "conduction_spin_splitting_coefficient_α_eV_Å": 0}, "ground_state": {"method": "r²SCAN+rVV10", "program": "dft", "energy_above_hull_meV_per_atom": 299, "magnetic_order": "none"}, "notes_on_the_results": {"notes": ["Without the coupling, neither edge is a threefold level that lies clear of the other bands, so no split-off energy is given.", "The remaining notes are on the crystal's structure and ground state.", "Its volume ends 5% smaller than in the measured structure from which it began. The calculation leaves out thermal and zero-point expansion.", "In our tests on crystals of molecules, so narrow a gap in r²SCAN+rVV10 was typically 25 to 40% narrower than HSE06's, which may itself be too narrow."]}, "run_times": {"this_property": ["r²SCAN single point, 2 runs (64 atoms): 6 s (20 k-points) and 16 s (64 k-points) on 16 vCPUs.", "r²SCAN single point with band energies, 2 runs (64 atoms, 20 k-points): 17 s (bands at 68 k-points) and 34 s (bands at 28 k-points) on 16 vCPUs.", "r²SCAN+SOC single point with band energies (64 atoms, 20 k-points, with a search for the band edges over many further k-points): 22 s on 16 vCPUs (AMD EPYC).", "Together these used 25 vCPU-minutes."]}}